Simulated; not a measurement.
{"property": "core-level binding energies and their shifts (XPS)", "surface": "hydroxylated monoclinic ZrO₂(-111), with 4.5 bridging OH per nm²", "species": "What this step leaves on the surface.", "step": "Surface group's replacement, on hydroxylated monoclinic ZrO₂(-111), with 4.5 bridging OH per nm²: CF₃COOH replaces a surface OH with O₂CCF₃, releasing H₂O", "equation": "OH* + CF₃COOH → O₂CCF₃* + H₂O", "notation": "A star marks what is bound to the surface.", "molecules": ["CF₃COOH, trifluoroacetic acid", "H₂O, water"], "structure_from": "r²SCAN+rVV10 in our DFT code relaxed it, after a search with a learned potential. In that functional the step's energy is -1.31 eV, where a negative one is downhill. That doesn't show that the step occurs, and the product may have lower forms.", "series": ["Core levels after a step on several surfaces: CF₃COOH replaces a surface OH with O₂CCF₃, releasing H₂O, changing the surface", "Core levels after a step on hydroxylated monoclinic ZrO₂(-111), with 4.5 bridging OH per nm²: HY replaces a surface OH with Y, releasing H₂O, changing the molecule HY"], "slab": "The slab was cut from the bulk crystal, with 3 trilayers, of which the lowest is held. Water was split on it, at places that were sought with the learned potential PET-MAD and ranked in r²SCAN+rVV10. Its back has the same ending, which is held too. Here its cell has 79 O, 36 Zr, 11 H, 2 C and 3 F in all, on 1.33 nm², which makes 0.75 of the added species per nm². Every OH bridges two Zr, whereas half of those on the like face of HfO₂ are terminal, so the two differ in their sites as well as their cation.", "definition": "A binding energy is the energy that takes one electron out of that atom's core shell, with the other electrons relaxed and the nuclei held, as in the main line of an X-ray photoelectron spectrum (XPS). It counts from the clean face's vacuum level, with the substrate's own lines held where they are on the clean face, as spectra are aligned in practice. A measured spectrum counts from the sample's Fermi level, and so lies several eV lower, so it's the distances between the lines here, the substrate's included, that compare with one. A shift is this line less the other, so that a positive one is a higher binding energy. Its initial-state part is the change in the depth of the shell's Kohn–Sham level without a hole, and its final-state part is the rest, which is negative where the hole is better screened. Satellites, multiplets and vibrations are left out.", "method": "Plane-wave PAW DFT in VASP 6.6.1, in r²SCAN, HSE06 and PBEsol, all on that one structure, with a cutoff of 450 eV, real-space projectors, Gaussian smearing of 0.05 eV, the Γ point, and the Coulomb kernel cut off across the vacuum. The PAW files are O, Zr_sv, H, C and F. Each energy is the difference of two self-consistent total energies, with and without the hole (ΔSCF). The hole is spherical and has no spin, and the rest of the core is frozen. The runs have no spin. The electron leaves the slab. Our own classical correction turns the thin slab, with a hole in every cell, into a thick solid with one hole. It treats the hole as a charge in a layered dielectric (after Komsa and Pasquarello, Phys. Rev. Lett. 110, 095505, 2013), whose permittivity is the slab's own answer to a field in r²SCAN. With a hole the bands' fillings are held, with few or no empty bands, so VASP's warnings of too few bands and of their order are expected. The energy is minimised until a step gains under 3 meV, or for at most 16 steps (twice, if those still gain over 30), in PBEsol from the ground state's orbitals, and then in each other functional from the last one's. That aims at the state which grows out of the ground state, though where the hole pulls an empty level down, electrons can drift into it. Charges are Bader's, from critic2, and count the hole's own. They're only a rough guide to a shift, since a hole makes its atom's basin swell, and the border between two atoms of one element moves easily. So a species' gain of Bader electrons overstates what the hole draws from the slab, most of all where its atom is bonded to the surface. A bond here is a distance within about 0.4 Å of the sum of two covalent radii.", "scale": "The calculation gives only differences, so each functional is made to match one measured line of each element, which no shift depends on: O 1s at 539.9 eV in H2O gas (as given by Ozaki et al., 2016); F 1s at 694.31 eV in HF gas (as given by Beach, 1985); C 1s at 290.84 eV in CH4 gas (as given by Wang and Chong, 2025); Zr 3d5/2 at 178.8 eV from the Fermi level in zirconium (as given by the X-Ray Data Booklet), with HSE06 made to match r²SCAN on ZrCl4 gas instead. ", "known_errors": "Our lab check was on OH, water and small molecules on oxides, half of them on TiO₂. r²SCAN missed 14 measured shifts between two lines of one element in one sample by 0.30 eV on average, or 11% of their mean size (HSE06 by 0.31 eV and PBEsol by 0.29 eV), and by 1.1 at most, and had the right sign in 14 of the 14 of 0.2 eV or more. It missed 4 distances between lines of unlike elements by 0.34 eV on average, or 0.16% (HSE06 by 0.26 eV and PBEsol by 0.53 eV), and by 0.5 at most. That met our own marks. It had no case like this one, with such a species on this sort of substrate, so these values' errors may be larger. A transition metal's own line in a compound is less sure: r²SCAN missed 6 measured shifts of Ti, Cr, Fe and Co between gases by 0.45 eV on average, or 18% (HSE06 by 0.30 eV). The scale of Zr is set in a metallic crystal, and carries over to other materials less well. On such scales r²SCAN's binding energies of gases were off from measurements by -0.1 to +0.1 eV for Sn, -1.2 to -0.3 eV for Ti, -1.1 to -0.3 eV for Cr, +0.3 to +0.4 eV for Fe and +0.2 to +0.9 eV for Co (at most 0.3%), and no other element was tested. A distance between such a line and another element's has that error too, and shifts between like compounds should be surer. On the molecules by which we chose the PAW files, r²SCAN's shifts differed on average from those of all-electron PySCF, whose whole core relaxes, by 0.03 eV for O (2%; 8 molecules; 0.05 eV in the final-state part alone), 0.03 eV for F (3%; 8 molecules; 0.01 eV in the final-state part alone), 0.05 eV for C (1%; 10 molecules; 0.03 eV in the final-state part alone) and 0.05 eV for Zr (2%; 4 molecules; 0.05 eV in the final-state part alone). In tests on a few insulators and semiconductors, a line moved by 0.03 eV on average and 0.16 at most with the holes twice as far apart, at the same coverage (21 holes, in PBEsol); by 0.03 eV on average and 0.10 at most with a thicker slab (9 holes, in PBEsol); by 0.01 eV on average and 0.08 at most with a finer k-mesh (15 holes, in PBEsol); by 0.03 eV on average and 0.13 at most with a cutoff of 600 eV and exact projectors (9 holes, in r²SCAN). Between our thin slabs of one compound, the distance of the substrate's own lines from each other varies by up to about 0.4 eV (0.7 in SrTiO₃). No shift of a surface species from a free molecule was checked against measurements, and such a one also has the error of the face's vacuum level. The lines are for this coverage, and include the field of the species in the other cells. In three PBEsol tests outside metals, a quarter of the coverage moved a line by 0.14 to 0.37 eV, or 14 to 27% of the species' change to the vacuum level. A line also depends on its structure: bonds 0.02 Å shorter moved one molecule's Hf 4f by 0.22 eV.", "substrate": {"about": "Its own lines are of a hole on one atom near the clean slab's middle, which is only 5 Å under its outermost atoms, moved by their initial-state shifts to the mean of that element's atoms there.", "binding_energy_eV": {"Zr 3d5/2": {"r²SCAN": 186.1, "HSE06": 186.12, "PBEsol": 185.78}, "O 1s": {"r²SCAN": 534.66, "HSE06": 534.63, "PBEsol": 534.83}}, "standard_deviation_of_those_atoms'_levels_in_r²SCAN_eV": {"Zr": 0.05, "O": 0.22}, "electronic_permittivity_in_the_slab's_middle_in_r²SCAN": 4.9, "change_of_the_vacuum_level_from_the_clean_face's_in_r²SCAN_eV": 0.41}, "lines": [{"line": "O 1s", "atom": "O1", "which_is": "O in C2F3O2, bonded to C, and to Zr of the surface", "atoms_like_it_with_itself": 2, "bond_lengths_ang": {"C": [1.26], "surface Zr": [2.27]}, "height_over_the_clean_face's_outermost_heavy_atom_ang": 0.4, "binding_energy_eV": {"r²SCAN": 537.13, "HSE06": 537.12, "PBEsol": 537.12}, "shifts": [{"from": "the substrate's own line", "eV": {"r²SCAN": 2.47, "HSE06": 2.49, "PBEsol": 2.29}, "initial-state_part_in_r²SCAN_eV": 1.29, "final-state_part_in_r²SCAN_eV": 1.18}, {"from": "free CF3COOH's O bonded to C", "eV": {"r²SCAN": -2.33, "HSE06": -2.37, "PBEsol": -2.36}, "initial-state_part_in_r²SCAN_eV": -0.39, "final-state_part_in_r²SCAN_eV": -1.94}], "in_r²SCAN": {"bader_charge_without_and_with_the_hole_e": [-1.26, -0.73], "species'_gain_of_bader_electrons_with_the_hole": 0.18, "correction_for_the_hole's_images_already_included_eV": 2.55}}, {"line": "F 1s", "atom": "F2", "which_is": "F in C2F3O2, bonded to C", "atoms_like_it_with_itself": 3, "bond_lengths_ang": {"C": [1.34]}, "height_over_the_clean_face's_outermost_heavy_atom_ang": 3.0, "binding_energy_eV": {"r²SCAN": 693.1, "HSE06": 693.17, "PBEsol": 693.03}, "shifts": [{"from": "free CF3COOH's F bonded to C", "eV": {"r²SCAN": -1.47, "HSE06": -1.45, "PBEsol": -1.51}, "initial-state_part_in_r²SCAN_eV": -0.47, "final-state_part_in_r²SCAN_eV": -1.0}], "in_r²SCAN": {"bader_charge_without_and_with_the_hole_e": [-0.66, 0.08], "species'_gain_of_bader_electrons_with_the_hole": 0.11, "correction_for_the_hole's_images_already_included_eV": 2.95}}, {"line": "C 1s", "atom": "C3", "which_is": "C in C2F3O2, bonded to 2 O and C", "atoms_like_it_with_itself": 1, "bond_lengths_ang": {"O": [1.24, 1.26], "C": [1.55]}, "height_over_the_clean_face's_outermost_heavy_atom_ang": 1.1, "doubt": "Its energy was slow to settle, probably as electrons drifted into a level that the hole pulls down. So every functional's value may include some or all of that transfer, and a measured line may be split, or lie higher. ", "binding_energy_eV": {"r²SCAN": 293.78, "HSE06": 294.17, "PBEsol": 293.56}, "shifts": [{"from": "free CF3COOH's C bonded to 2 O and C", "eV": {"r²SCAN": -2.62, "HSE06": -2.49, "PBEsol": -2.69}, "initial-state_part_in_r²SCAN_eV": -0.58, "final-state_part_in_r²SCAN_eV": -2.04}], "in_r²SCAN": {"bader_charge_without_and_with_the_hole_e": [1.78, 0.58], "species'_gain_of_bader_electrons_with_the_hole": 0.31, "correction_for_the_hole's_images_already_included_eV": 2.57}}, {"line": "C 1s", "atom": "C4", "which_is": "C in C2F3O2, bonded to 3 F and C", "atoms_like_it_with_itself": 1, "bond_lengths_ang": {"F": [1.33, 1.34, 1.35], "C": [1.55]}, "height_over_the_clean_face's_outermost_heavy_atom_ang": 2.6, "binding_energy_eV": {"r²SCAN": 297.31, "HSE06": 297.61, "PBEsol": 297.08}, "shifts": [{"from": "free CF3COOH's C bonded to 3 F and C", "eV": {"r²SCAN": -1.82, "HSE06": -1.77, "PBEsol": -1.84}, "initial-state_part_in_r²SCAN_eV": -0.62, "final-state_part_in_r²SCAN_eV": -1.2}], "in_r²SCAN": {"bader_charge_without_and_with_the_hole_e": [1.87, 0.93], "species'_gain_of_bader_electrons_with_the_hole": 0.14, "correction_for_the_hole's_images_already_included_eV": 2.88}}, {"line": "Zr 3d5/2", "atom": "Zr5", "which_is": "surface Zr bonded to 6 O, and to O of the species", "atoms_like_it_with_itself": 2, "bond_lengths_ang": {"O": [2.07, 2.13, 2.16, 2.16, 2.17, 2.23], "species O": [2.27]}, "height_over_the_clean_face's_outermost_heavy_atom_ang": -1.7, "binding_energy_eV": {"r²SCAN": 186.24, "HSE06": 186.28, "PBEsol": 185.91}, "shifts": [{"from": "the substrate's own line", "eV": {"r²SCAN": 0.13, "HSE06": 0.15, "PBEsol": 0.13}, "initial-state_part_in_r²SCAN_eV": 0.06, "final-state_part_in_r²SCAN_eV": 0.07}], "in_r²SCAN": {"bader_charge_without_and_with_the_hole_e": [2.65, 2.7], "range_of_the_like_atoms'_initial-state_shifts_from_this_one_eV": [0.0, 0.19], "correction_for_the_hole's_images_already_included_eV": 2.22}}], "agreement_of_the_functionals": {"shifts_whose_sign_they_agree_on": 6, "shifts_whose_sign_they_disagree_on": 0, "their_mean_span": "0.10 eV, or 6% of the shifts' mean size"}, "clean_face's_top_atoms'_binding_energies_in_r²SCAN_eV": ["O bonded to H and 2 Zr, 0.0 Å deep: 535.68", "O bonded to H and 2 Zr, 0.3 Å deep: 536.22", "Zr bonded to 7 O, 1.2 Å deep: 186.55", "O bonded to 3 Zr, 1.2 Å deep: 534.07", "Zr bonded to 6 O, 1.7 Å deep: 185.88", "O bonded to 4 Zr, 2.6 Å deep: 534.58", "Zr bonded to 7 O, 2.0 Å deep: 186.24", "O bonded to 3 Zr, 1.8 Å deep: 534.34", "O bonded to 3 Zr, 2.8 Å deep: 534.17"], "structure": {"about": "In Å, with z along the outward normal. The atoms with lines are numbered, and the rest of the species and the slab's nearest atoms follow.", "cell_ang": [[11.97, 0.0, 0.0], [-4.981, 11.115, 0.0], [0.0, 0.0, 24.0]], "atoms": ["O1 0.00 0.00 0.00", "F2 -0.06 -0.81 2.65", "C3 0.93 0.28 0.79", "C4 0.50 0.35 2.27", "Zr5 -0.17 -0.85 -2.09", "O 2.12 0.54 0.53", "F 1.51 0.61 3.10", "F -0.43 1.31 2.42", "O -2.10 -1.44 -1.60", "O 0.19 -2.85 -2.72", "O -1.33 0.97 -2.16", "O 1.84 -1.34 -1.47", "O 1.08 0.73 -2.90", "O -0.60 -0.91 -4.28", "Zr 2.84 0.68 -1.60", "O 1.75 2.54 -1.29", "O 4.54 -0.37 -0.67", "H 4.97 0.07 0.07", "H -1.39 2.71 0.03", "Zr -3.31 0.35 -2.02", "Zr 0.53 -2.75 -4.81", "Zr -0.06 2.59 -2.33", "O 4.28 2.29 -1.55", "Zr 0.72 0.65 -5.11", "H -1.35 -3.45 -0.06", "O 1.84 -1.18 -4.95", "Zr 2.33 -3.31 -2.00"]}, "run_times": ["the ground state of a slab in VASP, in PBEsol and then r²SCAN and then HSE06, with its answer to a field (131 atoms): 2,818 s on 16 vCPUs (AMD EPYC).", "a core hole of a slab in VASP, in PBEsol and then r²SCAN and then HSE06, 5 runs (131 atoms): 1,391 to 2,671 s each on 16 vCPUs (AMD EPYC, Intel Xeon)."]}